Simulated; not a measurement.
{"formula": "ScIr3B4", "space_group": "P6_3/m", "property": "Raman spectrum", "method": {"name": "harmonic modes at Γ, from force constants by perturbation theory in r²SCAN", "program": "The DFT code, with our own scripts for the modes and their symmetries", "known_error": "In our tests on 8 metals, half of 23 measured Raman lines were met within 2.1%, but three were 13 to 15% off."}, "notes": ["The lines' areas aren't calculated.", "The k-points can move a metal's low modes far: in our tests a denser mesh raised one by half in one metal, and made a large imaginary one real in another.", "The values leave out spin–orbit coupling."], "caution": "Some of these results are doubtful; see the notes after them.", "values": {"lines_allowed_by_symmetry": 11, "strongest_line_cm-1": null, "strongest_line_percent_of_area": null, "strongest_line_efficiency_1e-9_per_cm_per_sr": null, "total_efficiency_1e-9_per_cm_per_sr": null, "lines": [{"frequency_cm-1": 104, "symmetry": "E1g", "kinetic_energy_and_motion": "Ir 96%"}, {"frequency_cm-1": 123, "symmetry": "Ag", "kinetic_energy_and_motion": "Ir 99%"}, {"frequency_cm-1": 139, "symmetry": "E2g", "kinetic_energy_and_motion": "Ir 98%"}, {"frequency_cm-1": 180, "symmetry": "Ag", "kinetic_energy_and_motion": "Ir 100%"}, {"frequency_cm-1": 187, "symmetry": "E2g", "kinetic_energy_and_motion": "Ir 98%"}, {"frequency_cm-1": 266, "symmetry": "E2g", "kinetic_energy_and_motion": "Sc 95%"}, {"frequency_cm-1": 488, "symmetry": "E1g", "kinetic_energy_and_motion": "B 96%"}, {"frequency_cm-1": 533, "symmetry": "Ag", "kinetic_energy_and_motion": "B 99%"}, {"frequency_cm-1": 540, "symmetry": "E2g", "kinetic_energy_and_motion": "B 99%"}, {"frequency_cm-1": 631, "symmetry": "Ag", "kinetic_energy_and_motion": "B 99%"}, {"frequency_cm-1": 636, "symmetry": "E2g", "kinetic_energy_and_motion": "B 98%"}], "optical_modes_by_where_symmetry_allows_them": {"Raman": "4Ag + 2E1g + 5E2g", "infrared": "3Au + 5E1u", "neither Raman nor infrared": "3Bg + 5Bu + 3E2u"}}, "structure": {"cell": {"a": 7.58, "c": 3.457}, "sites": [["Sc", "2c", "1/3", "2/3", 0.25], ["Ir", "6h", 0.3295, 0.0766, 0.25], ["B", "2b", 0, 0, 0], ["B", "6h", 0.4516, 0.4014, 0.25]], "relaxed_in": "r²SCAN", "starting_structure": "a measured one from the Crystallography Open Database"}, "ground_state": {"method": "r²SCAN", "program": "dft", "energy_above_hull_meV_per_atom": 0, "magnetic_order": "none"}, "notes_on_the_results": {"notes": ["In r²SCAN the crystal has no gap, so any laser would be in resonance.", "A separate calculation of its harmonic spectrum, by frozen waves, found no imaginary mode at its own wavevectors."]}, "run_times": {"this_property": ["r²SCAN DFPT Γ-point phonons with their ground state (16 atoms, 686 k-points): 20 min on 16 vCPUs (AMD EPYC)."]}}